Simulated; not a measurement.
{"formula": "Ba2Pt2Zn", "space_group": "Fdd2", "property": "relaxed structure and formation energy", "method": {"name": "r²SCAN", "program": "our DFT code", "known_error": "On alloys and other crystals with few anions or none in our tests, it missed measured formation enthalpies by 0.05 eV per atom and volumes by 1.5% on average. Its competing phases and elements may have used any of our builds. Put on one zero, their energies agreed within 0.13 meV per atom in nine of ten, but about one magnetic run in fifty ended in another state."}, "notes": ["A learned potential took the relaxation's first steps, and DFT finished it. No distortion of lower symmetry was looked for, except any that an order of spins or orbitals brings, so the crystal may be unstable against one.", "The values with spin–orbit coupling rest on a further run, with no atom moved. All the others leave it out. In our tests on six compounds, our DFT code and VASP differed by 0.01 eV per atom on average in the coupling's effect on the formation energy.", "The hull is built from a list of measured and predicted phases of these elements, in the same method. Most of those were relaxed by a learned potential and then loosely by DFT, which in a few left the potential's cell as it was.", "In our tests the cohesive energies of 22 transition metals missed by 0.4 eV per atom on average, and a compound carries its elements' errors in proportion.", "The states at the Fermi level are averaged over about 0.1 eV.", "The formation energy is relative to bcc Ba, fcc Pt and hcp Zn.", "Our list of phases has no other structure of this formula, so none was compared."], "structure": {"cell": {"a": 10.298, "b": 16.367, "c": 6.171}, "sites": [["Ba", "16b", 0.0797, 0.2001, 0], ["Pt", "16b", 0.0893, 0.1276, 0.5034], ["Zn", "8a", 0, 0, 0.284]], "relaxed_in": "r²SCAN", "before_relaxation": {"source": "a calculated one, made by putting other elements into a structure from the Materials Project or the Crystallography Open Database and relaxing it with the learned potential PET-OMat", "space_group": "Fdd2", "cell": {"a": 10.393, "b": 16.718, "c": 6.208}, "sites": [["Ba", "16b", 0.0805, 0.2026, 0], ["Pt", "16b", 0.0895, 0.1278, 0.5011], ["Zn", "8a", 0, 0, 0.2858]]}}, "values": {"formation_energy_eV_per_atom": -0.755, "energy_above_hull_meV_per_atom": 46, "cohesive_energy_eV_per_atom": 4.14, "band_gap_eV": 0.0, "states_at_fermi_level_per_eV_per_atom": 0.42, "unenhanced_sommerfeld_coefficient_mJ_per_K2_per_mol_of_atoms": 0.99, "density_g_per_cm3": 9.33, "volume_Å3_per_atom": 26.0, "magnetic_order": "none", "formation_energy_with_spin_orbit_eV_per_atom": -0.717, "band_gap_with_spin_orbit_eV": 0.0, "states_at_fermi_level_with_spin_orbit_per_eV_per_atom": 0.36, "dimensions_of_bonding": 3, "is_polar": true, "nearest_neighbours_Å": {"Pt–Zn": 2.61, "Ba–Pt": 3.19}, "neighbours": {"Ba": "6 Pt at 3.19 to 3.38 Å, 4 Zn at 3.47 to 3.82 Å and 5 Ba (2 at 3.86, 1 at 3.87 and 2 at 3.88 Å)", "Pt": "2 Zn at 2.61 and 2.65 Å (150° apart), 2 Pt at 3.00 Å and 6 Ba at 3.19 to 3.38 Å", "Zn": "4 Pt (2 at 2.61 and 2 at 2.65 Å) and 8 Ba at 3.47 to 3.82 Å [icosahedron]"}, "lowest_mixture_of_other_formulas": [{"formula": "BaPtZn", "space_group": "P6_3/mmc", "share_of_atoms": 0.6, "formation_energy_eV_per_atom": -0.738, "structure_is_from": "OQMD"}, {"formula": "BaPt", "space_group": "P6_3/mmc", "share_of_atoms": 0.4, "formation_energy_eV_per_atom": -0.893, "structure_is_from": "the Materials Project"}], "energy_above_that_mixture_meV_per_atom": 46}, "notes_on_the_results": {"notes": ["No lower state came from starting with parallel spins."]}, "run_times": {"relaxation_and_ground_state": ["The learned potential PET-MAD, first guess at the structure, which DFT may not use (10 atoms): 12 s on 4 vCPUs (AMD EPYC).", "Our DFT code, r²SCAN single point, 5 runs (10 atoms): from 17 s (135 k-points, light settings) to 40 s (375 k-points) on 4 vCPUs (AMD EPYC), summing to 2.5 min.", "Our DFT code, r²SCAN relaxation (10 atoms, 189 k-points, 4 steps): 12 s on 16 vCPUs (AMD EPYC).", "Our DFT code, r²SCAN single point with band energies (10 atoms, 192 k-points, bands at 147 k-points): 25 s on 16 vCPUs (AMD EPYC).", "Our DFT code, r²SCAN single point with density of states (10 atoms, 75 k-points, 600-point k-mesh for the density of states): 16 s on 16 vCPUs (AMD EPYC).", "Our DFT code, r²SCAN+SOC single point with density of states (10 atoms, 75 k-points, 600-point k-mesh for the density of states): 51 s on 16 vCPUs (AMD EPYC).", "Together these used 38 vCPU-minutes."]}}